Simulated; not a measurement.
{"formula": "Ca3Ir2C", "space_group": "C2/c", "property": "plasma frequency and Fermi velocity", "method": {"name": "r²SCAN", "program": "The DFT code and BoltzTraP2 26.3.1", "known_error": "In our tests on 28 metals, its plasma frequencies missed the measured ones by 13% in the median and were mostly too high, most of all in the magnets Fe and FeSn, at 1.7 and 2.6 times the measured."}, "notes": ["BoltzTraP2 interpolated the bands from 4667 irreducible k-points. The sums over the Fermi surface are at 300 K, without spin–orbit coupling. The plasma frequency is Drude's, unscreened. All electrons are taken to have one mean free path λ, which isn't calculated. Correlations that make electrons heavier are left out."], "values": {"plasma_frequency_eV": 3.49, "rms_fermi_velocity_1e5_m_per_s": 4.31, "resistivity_times_mean_free_path_1e-16_ohm_m2": 19.0, "lowest_plasma_frequency_eV": 1.73, "highest_plasma_frequency_eV": 5.48, "resistivity_times_mean_free_path_along_best_axis_1e-16_ohm_m2": 8.18, "resistivity_times_mean_free_path_along_worst_axis_1e-16_ohm_m2": 60.1}, "structure": {"cell": {"a": 8.985, "b": 8.305, "c": 7.052, "beta": 103.4}, "sites": [["Ca", "4e", 0, 0.1099, 0.25], ["Ca", "8f", 0.1728, 0.4304, 0.9812], ["Ir", "8f", 0.1664, 0.2281, 0.6305], ["C", "4e", 0, 0.7855, 0.25]], "relaxed_in": "r²SCAN", "starting_structure": "a calculated one from the Alexandria database"}, "ground_state": {"method": "r²SCAN", "program": "dft", "energy_above_hull_meV_per_atom": 0, "magnetic_order": "none"}, "notes_on_the_results": {"notes": ["The plasma frequency is 5.48 eV along [10−1], 1.90 at 13° from [101] and 1.73 along b, with a root mean square of 3.49. On their own k-mesh, these sums have 0.54 states per eV and atom at the Fermi level.", "The resistivity times λ is 8.18 × 10⁻¹⁶ Ω m² along [10−1], 52.1 at 13° from [101] and 60.1 along b, with a harmonic mean of 19.0."]}, "run_times": {"this_property": ["r²SCAN single point with band energies, 12 runs (12 atoms, 180 k-points): from 18 s (bands at 86 k-points) to 54 s (bands at 1,167 k-points) on 16 vCPUs (AMD EPYC), summing to 6.5 min.", "BoltzTraP2, band interpolation and Boltzmann transport, 4 runs (12 atoms): from 3 s (4 bands, 86 irreducible k-points) to 16 s (5 bands, 1,628 irreducible k-points) on 4 vCPUs (AMD EPYC), summing to 27 s.", "BoltzTraP2, band interpolation and Boltzmann transport (12 atoms, 5 bands, 4,667 irreducible k-points): 52 s on 32 vCPUs (AMD EPYC).", "r²SCAN single point with band energies (12 atoms, 180 k-points, bands at 320 k-points): 23 s on 16 vCPUs (AMD EPYC).", "Together these used 2.3 vCPU-hours."]}}